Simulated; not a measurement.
{"formula": "C6H2Cl3I", "space_group": "P2_1/c", "property": "relaxed structure and formation energy", "method": {"name": "r²SCAN+rVV10", "program": "dft", "known_error": "On molecular and organic crystals with hydrogen in our tests, none with a Hubbard U, it put 14 formation energies 0.1 eV per atom below their measured enthalpies, and made volumes 5% too small, on average. Its competing phases and elements may have used any of our builds. Put on one zero, their energies agreed within 0.13 meV per atom in nine of ten, but about one magnetic run in fifty ended in another state."}, "notes": ["A learned potential took the relaxation's first steps, and DFT finished it. No distortion of lower symmetry was looked for, except any that an order of spins or orbitals brings, so the crystal may be unstable against one.", "The values with spin–orbit coupling rest on a further run, with no atom moved. All the others leave it out.", "The hull is built from a list of measured and predicted phases of these elements, in the same method. Most of those were relaxed by a learned potential and then loosely by DFT, which in a few left the potential's cell as it was.", "The cohesive energy is relative to free atoms, and not to free molecules.", "An organic compound can lie far above the hull and still keep, since its bonds change only over high barriers.", "The groups are judged by their atoms' distances, and leave out bonds to metals.", "A label such as C1 counts that element's sites, in the structure's order.", "Our list of phases has no other structure of this formula, so none was compared.", "In a crystal of molecules, the gap in r²SCAN+rVV10 was typically 35 to 45% narrower than by G₀W₀ in our tests."], "structure": {"cell": {"a": 3.958, "b": 21.425, "c": 9.692, "beta": 100.82}, "sites": [["C", "4e", 0.0165, 0.0727, 0.2534], ["C", "4e", 0.0663, 0.132, 0.3147], ["C", "4e", 0.0931, 0.6828, 0.2623], ["C", "4e", 0.1844, 0.5643, 0.3792], ["C", "4e", 0.2972, 0.6754, 0.3946], ["C", "4e", 0.3394, 0.6158, 0.4509], ["H", "4e", 0.2189, 0.518, 0.4238], ["H", "4e", 0.4184, 0.7154, 0.4515], ["I", "4e", 0.3615, 0.144, 0.5143], ["Cl", "4e", 0.0402, 0.7423, 0.6965], ["Cl", "4e", 0.2026, 0.0074, 0.3389], ["Cl", "4e", 0.4101, 0.1052, 0.884]], "relaxed_in": "r²SCAN+rVV10", "before_relaxation": {"source": "a measured one from the Crystallography Open Database", "space_group": "P2_1/c", "cell": {"a": 3.997, "b": 21.584, "c": 9.751, "beta": 100.99}, "sites": [["C", "4e", 0.02, 0.0737, 0.2537], ["C", "4e", 0.0709, 0.1323, 0.314], ["C", "4e", 0.0855, 0.6826, 0.2634], ["C", "4e", 0.1799, 0.5648, 0.3776], ["C", "4e", 0.2878, 0.675, 0.395], ["C", "4e", 0.3321, 0.6159, 0.45], ["H", "4e", 0.2118, 0.5245, 0.4171], ["H", "4e", 0.393, 0.7096, 0.446], ["I", "4e", 0.3662, 0.1446, 0.5127], ["Cl", "4e", 0.0319, 0.7427, 0.6985], ["Cl", "4e", 0.2045, 0.0086, 0.3406], ["Cl", "4e", 0.4193, 0.105, 0.8852]]}}, "values": {"formation_energy_eV_per_atom": -0.015, "energy_above_hull_meV_per_atom": 237, "cohesive_energy_eV_per_atom": 4.71, "band_gap_eV": 3.47, "gap_is_direct": false, "least_direct_gap_eV": 3.56, "density_g_per_cm3": 2.53, "volume_Å3_per_atom": 16.82, "magnetic_order": "none", "formation_energy_with_spin_orbit_eV_per_atom": -0.014, "band_gap_with_spin_orbit_eV": 3.4, "least_direct_gap_with_spin_orbit_eV": 3.49, "covalent_groups_of_non_metals_per_formula_unit": {"C6H2Cl3I": 1}, "dimensions_of_bonding": 0, "is_polar": false, "nearest_neighbours_Å": {"C–H": 1.08, "C–C": 1.38, "C–Cl": 1.72, "C–I": 2.08}, "neighbours": {"C1, C3 and C6": "2 C at 1.38 to 1.40 Å (121 to 122° apart) and 1 Cl at 1.72 to 1.73 Å", "C2": "2 C at 1.40 Å (118° apart) and 1 I at 2.08 Å", "C4 and C5": "1 H at 1.08 Å and 2 C at 1.38 to 1.39 Å (C–C–C 118 to 119°)", "H1 and H2": "1 C at 1.08 Å", "I": "1 C at 2.08 Å", "Cl1, Cl2 and Cl3": "1 C at 1.72 to 1.73 Å"}, "lowest_mixture_of_other_formulas": [{"formula": "C", "share_of_atoms": 0.5}, {"formula": "HCl", "space_group": "Cmc2_1", "share_of_atoms": 0.333, "formation_energy_eV_per_atom": -0.632, "structure_is_from": "the Materials Project"}, {"formula": "ICl", "space_group": "P2_1/c", "share_of_atoms": 0.167, "formation_energy_eV_per_atom": -0.251, "structure_is_from": "the Materials Project"}], "energy_above_that_mixture_meV_per_atom": 237}, "measured": ["The calculation began from the structure of COD 2202869 (doi:10.1107/S1600536803022530).", "Measured: volume 17.20 Å³/atom (90 K, diffraction)."], "notes_on_the_results": {"notes": ["The strongest bonds, judged by their lengths, form separate C₆H₂ICl₃ groups, and the shortest contact between those is H–H at 2.55 Å. Between atoms other than H it is Cl–Cl at 3.45 Å.", "The formation energy is relative to graphite, H₂ molecules, solid I₂ and Cl₂ molecules.", "The relaxed crystal is itself among the listed phases, and the Materials Project or the COD lists a sample in its space group.", "No moments survive from a start with parallel spins.", "The band gap is indirect, from a point near k = (0.02, 0, 0.39) to the zone-boundary point k = (0.5, 0.5, −0.5). The least direct gap lies at a point near k = (0, 0.08, 0.42). Here k is in the reciprocal axes of the conventional cell."]}, "run_times": {"relaxation_and_ground_state": ["The learned potential PET-MAD, first guess at the structure, which DFT may not use (48 atoms): 14 s on 4 vCPUs (Intel Xeon).", "r²SCAN+rVV10 single point, 2 runs (48 atoms): 5 s (10 k-points) and 38 s (12 k-points, spin-polarised) on 16 vCPUs.", "r²SCAN+rVV10 relaxation, 3 runs (48 atoms): from 23 s (12 k-points, 2 steps) to 53 s (12 k-points, 10 steps) on 16 vCPUs (Intel Xeon), summing to 2.0 min.", "r²SCAN+rVV10 single point with band energies, 4 runs (48 atoms, 12 k-points): from 10 s (bands at 17 k-points) to 19 s (bands at 20 k-points) on 16 vCPUs, summing to 58 s.", "r²SCAN+rVV10+SOC single point with band energies (48 atoms, 10 k-points, bands at 14 k-points): 18 s on 16 vCPUs (AMD EPYC).", "Together these used 64 vCPU-minutes."]}}